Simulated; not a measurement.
{"formula": "Rb2K3AuP2", "space_group": "P6_3/mmc", "property": "Mössbauer parameters", "of": {"nucleus": "197Au"}, "method": {"name": "r²SCAN+rVV10", "program": "dft", "known_error": "Those of linear gold(I) were 11 to 38% too small, and those of square-planar gold(III) up to 1.9 mm/s off, most of all where the measured one is near zero."}, "notes": ["Spin–orbit coupling is left out, which can move the gradients at and beside Au. In our tests it moved some heavy elements' by next to nothing, and Bi's in Bi₂Se₃ by over half.", "The line was fitted to shifts from −1.47 to +2.45 mm/s, so one outside that range may be further off."], "caution": "The crystal's structure or ground state is in some doubt; see the notes after the results.", "structure": {"cell": {"a": 5.641, "c": 19.266}, "sites": [["Rb", "4f", "1/3", "2/3", 0.0492], ["K", "2c", "1/3", "2/3", 0.25], ["K", "4e", 0, 0, 0.1512], ["Au", "2d", "1/3", "2/3", 0.75], ["P", "4f", "1/3", "2/3", 0.6263]], "relaxed_in": "r²SCAN+rVV10", "starting_structure": "a calculated one, made by putting other elements into a structure from the Materials Project or the Crystallography Open Database and relaxing it with the learned potential PET-OMat"}, "values": {"sites": {"Au": {"isomer_shift_mm_per_s": null, "quadrupole_splitting_mm_per_s": -6.69, "Vzz_1e21_V_per_m2": -63.1, "asymmetry": 0, "Vzz_axis": "along c (towards a neighbouring P)"}}}, "ground_state": {"method": "r²SCAN+rVV10", "program": "dft", "energy_above_hull_meV_per_atom": 0, "magnetic_order": "none"}, "notes_on_the_results": {"notes": ["The parameters are for atoms at rest. Velocities are for the γ ray of 77.3 keV. The splitting has the sign of eQVzz, for the ground level's tabulated quadrupole moment Q of +547 mb (Stone, IAEA, INDC(NDS)-0833, 2021).", "At Au the isomer shift comes out as +4.67 mm/s.", "By Löwdin's projections in the DFT code, Au's d orbitals hold 9.71 electrons, and dxy + dx²−y² − (dxz + dyz)/2 − dz² is +0.22, with z along the axis of Vzz. These counts move charge from anions to cations, so they compare only between sites with like neighbours, and to about 0.03 electron. A positive imbalance makes Vzz more positive, but uneven p orbitals, which aren't counted, often outweigh it.", "The isomer shift is against a source in Pt, from the density at the nucleus by a straight line that is fitted to the measured shifts of 12 sites. It misses those by nearly a fifth of their range, so the shift isn't given as a value.", "The remaining notes are on the crystal's structure and ground state.", "At its size, the gap in r²SCAN+rVV10 is typically 20 to 40% too narrow, by our tests, and can be under half the real one."]}, "run_times": {"this_property": ["r²SCAN+rVV10 single point with electric field gradients (16 atoms, 98 k-points): 39 s on 4 vCPUs (Intel Xeon).", "r²SCAN+rVV10 single point (16 atoms, 98 k-points): 45 s on 4 vCPUs (Intel Xeon).", "Together these used 5.6 vCPU-minutes."]}}